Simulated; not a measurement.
{"formula": "Lu2Te5O13", "space_group": "P-1", "property": "Bader charges", "method": {"name": "r²SCAN+rVV10, with Bader's analysis of the density", "program": "our DFT code", "known_error": "In our tests on over 100 crystals, our DFT code's and VASP's mean charges of an element differed by 0.01 e in the median, and by about 0.3 e at most, in perchlorates, where our DFT code's match a calculation with all the electrons."}, "notes": ["Sites are numbered by element in the order of the structure's list, and are given only where an element's atoms differ by 0.05 e or more.", "A Bader charge is not an oxidation state: in a salt it's usually smaller, and in an alloy it also counts how the atoms share the space.", "Our own script averages the atoms' charges, and gives any maximum of the density on a bond between two like atoms of a non-metal or metalloid to those atoms.", "The values leave out spin–orbit coupling.", "The remaining notes are on the crystal's structure and ground state.", "The gap in r²SCAN+rVV10 is typically 20 to 30% too narrow, by our tests."], "values": {"mean_charges_e": {"Lu": 2.28, "Te": 2.41, "O": -1.28}, "charges_of_unlike_sites_e": {"Te1": 2.44, "Te2": 2.41, "Te3": 2.39, "Te4": 2.39, "Te5": 2.42, "O1": -1.28, "O2": -1.28, "O3": -1.25, "O4": -1.3, "O5": -1.28, "O6": -1.3, "O7": -1.29, "O8": -1.3, "O9": -1.27, "O10": -1.28, "O11": -1.26, "O12": -1.25, "O13": -1.29}, "mean_basin_volumes_Å3": {"Lu": 11.6, "Te": 17.4, "O": 14.1}}, "structure": {"cell": {"a": 6.829, "b": 8.556, "c": 10.418, "alpha": 88.34, "beta": 86.54, "gamma": 74.73}, "sites": [["Lu", "2i", 0.0001, 0.2603, 0.2614], ["Lu", "2i", 0.449, 0.47, 0.3193], ["Te", "2i", 0.1277, 0.3493, 0.6038], ["Te", "2i", 0.1579, 0.8042, 0.1354], ["Te", "2i", 0.2717, 0.3964, 0.9809], ["Te", "2i", 0.2913, 0.8802, 0.4706], ["Te", "2i", 0.4371, 0.9054, 0.8025], ["O", "2i", 0.0403, 0.3517, 0.0648], ["O", "2i", 0.0569, 0.821, 0.5363], ["O", "2i", 0.0631, 0.2694, 0.78], ["O", "2i", 0.0636, 0.0168, 0.193], ["O", "2i", 0.1286, 0.4931, 0.3989], ["O", "2i", 0.2325, 0.5012, 0.6837], ["O", "2i", 0.3135, 0.7354, 0.7905], ["O", "2i", 0.3266, 0.2255, 0.2788], ["O", "2i", 0.3375, 0.7374, 0.2685], ["O", "2i", 0.3362, 0.5129, 0.1156], ["O", "2i", 0.3446, 0.985, 0.6226], ["O", "2i", 0.4577, 0.1916, 0.0177], ["O", "2i", 0.4683, 0.6716, 0.4986]], "relaxed_in": "r²SCAN+rVV10", "starting_structure": "a measured one from the Crystallography Open Database"}, "ground_state": {"method": "r²SCAN+rVV10", "program": "our DFT code", "energy_above_hull_meV_per_atom": 1, "magnetic_order": "none"}, "run_times": {"this_property": ["Our DFT code, r²SCAN+rVV10 single point with Bader charges (40 atoms, 72 k-points): 35 s on 16 vCPUs (AMD EPYC)."]}}